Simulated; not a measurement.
{"series": "Core levels of the products of the adsorption of HfCp2Me2 on the close-packed faces of bare metals", "what_changes": "the metal", "about": "These values are gathered from the members' own records, and the series may have further members that aren't given here. A pair of members is compared in the methods that have both. The methods disagree on it if two put it in opposite orders, each by more than any stated margin, and it's otherwise too close to tell if one is within that margin. Signs are counted likewise. A percentage is null where the mean size is within the margin. Agreement between methods doesn't show that they're right.", "quantities": [{"quantity": "Hf 4f7/2 binding energy from the Fermi level, in eV", "methods_and_checks": ["Plane-wave PAW DFT in VASP 6.6.1, as the difference of total energies with and without a core hole, corrected on a surface for the hole's periodic images. Each functional takes the same structure, which r²SCAN+rVV10 in our DFT code relaxed, mostly from a learned potential's proposal. Each element's binding energies are tied to one measured line, so the functionals' agreement on their size shows little, and it's their changes between members that test them. The runs have a frozen core, and on our test molecules r²SCAN's 2p shifts of Al, Si, P and S were on average 6 to 7% larger than all-electron PySCF's, by up to 0.6 eV, and some metals' were off by as large a share or more. A small shift whose initial- and final-state parts nearly cancel can be off by a larger one. A member with unlike atoms of an element gives the sort that its note names. Unless the quantity names an element, that atom can be of another element from one member to the next, as the one that binds comes first. Outside metals each face has its own zero, its vacuum level, so a change of binding energy between faces includes that of their potentials, and spectra wouldn't show it as it stands. Members can differ in their site and coverage, and their own records have the known errors."], "members": [{"member": "bare Mo(110)", "note": "4f7/2 of Hf in C11H13Hf, bonded to H and 11 C, and to 3 Mo of the surface; its sort is unchecked against measurements", "r²SCAN": 15.45, "RPBE": 15.33, "PBEsol": 15.25}, {"member": "bare Ru(0001)", "note": "4f7/2 of Hf in C11H13Hf, bonded to H and 11 C, and to 2 Ru of the surface; its own record has a doubt; its sort is unchecked against measurements", "r²SCAN": 15.58, "RPBE": 15.48, "PBEsol": 15.41}, {"member": "bare W(110)", "note": "4f7/2 of Hf in C10H10Hf, bonded to 8 C, and to 4 W of the surface; its sort is unchecked against measurements", "r²SCAN": 14.8, "RPBE": 14.73, "PBEsol": 14.67}], "agreement": {"margin": 0.1, "all methods": {"on_each_member's_sign": {"agree": 3, "disagree": 0}, "on_each_pair's_order": {"agree": 3, "disagree": 0}}, "RPBE against r²SCAN": {"on_each_member's_sign": {"agree": 3, "disagree": 0}, "on_each_pair's_order": {"agree": 3, "disagree": 0}, "mean_difference": -0.0967, "mean_absolute_difference_as_percent_of_the_mean_size": 0.6, "mean_absolute_difference_in_changes_between_members_as_percent_of_their_mean_size": 6.4}, "PBEsol against r²SCAN": {"on_each_member's_sign": {"agree": 3, "disagree": 0}, "on_each_pair's_order": {"agree": 3, "disagree": 0}, "mean_difference": -0.167, "mean_absolute_difference_as_percent_of_the_mean_size": 1.1, "mean_absolute_difference_in_changes_between_members_as_percent_of_their_mean_size": 9.0}}}, {"quantity": "shift from free HfCp2Me2's Hf bonded to 12 C, in eV", "methods_and_checks": ["Plane-wave PAW DFT in VASP 6.6.1, as the difference of total energies with and without a core hole, corrected on a surface for the hole's periodic images. Each functional takes the same structure, which r²SCAN+rVV10 in our DFT code relaxed, mostly from a learned potential's proposal. Each element's binding energies are tied to one measured line, so the functionals' agreement on their size shows little, and it's their changes between members that test them. The runs have a frozen core, and on our test molecules r²SCAN's 2p shifts of Al, Si, P and S were on average 6 to 7% larger than all-electron PySCF's, by up to 0.6 eV, and some metals' were off by as large a share or more. A small shift whose initial- and final-state parts nearly cancel can be off by a larger one. A member with unlike atoms of an element gives the sort that its note names. Unless the quantity names an element, that atom can be of another element from one member to the next, as the one that binds comes first. Outside metals each face has its own zero, its vacuum level, so a change of binding energy between faces includes that of their potentials, and spectra wouldn't show it as it stands. Members can differ in their site and coverage, and their own records have the known errors."], "members": [{"member": "bare Mo(110)", "note": "4f7/2 of Hf in C11H13Hf, bonded to H and 11 C, and to 3 Mo of the surface; counted from free HfCp2Me2's Hf bonded to 12 C; its sort is unchecked against measurements", "r²SCAN": -0.87, "RPBE": -1.01, "PBEsol": -0.8}, {"member": "bare Ru(0001)", "note": "4f7/2 of Hf in C11H13Hf, bonded to H and 11 C, and to 2 Ru of the surface; counted from free HfCp2Me2's Hf bonded to 12 C; its own record has a doubt; its sort is unchecked against measurements", "r²SCAN": -0.33, "RPBE": -0.43, "PBEsol": -0.2}, {"member": "bare W(110)", "note": "4f7/2 of Hf in C10H10Hf, bonded to 8 C, and to 4 W of the surface; counted from free HfCp2Me2's Hf bonded to 12 C; its sort is unchecked against measurements", "r²SCAN": -1.25, "RPBE": -1.37, "PBEsol": -1.2}], "agreement": {"margin": 0.1, "all methods": {"on_each_member's_sign": {"agree": 3, "disagree": 0}, "on_each_pair's_order": {"agree": 3, "disagree": 0}}, "RPBE against r²SCAN": {"on_each_member's_sign": {"agree": 3, "disagree": 0}, "on_each_pair's_order": {"agree": 3, "disagree": 0}, "mean_difference": -0.12, "mean_absolute_difference_as_percent_of_the_mean_size": 14.7, "mean_absolute_difference_in_changes_between_members_as_percent_of_their_mean_size": 4.3}, "PBEsol against r²SCAN": {"on_each_member's_sign": {"agree": 3, "disagree": 0}, "on_each_pair's_order": {"agree": 3, "disagree": 0}, "mean_difference": 0.0833, "mean_absolute_difference_as_percent_of_the_mean_size": 10.2, "mean_absolute_difference_in_changes_between_members_as_percent_of_their_mean_size": 8.7}}}, {"quantity": "C 1s binding energy from the Fermi level, in eV", "methods_and_checks": ["Plane-wave PAW DFT in VASP 6.6.1, as the difference of total energies with and without a core hole, corrected on a surface for the hole's periodic images. Each functional takes the same structure, which r²SCAN+rVV10 in our DFT code relaxed, mostly from a learned potential's proposal. Each element's binding energies are tied to one measured line, so the functionals' agreement on their size shows little, and it's their changes between members that test them. The runs have a frozen core, and on our test molecules r²SCAN's 2p shifts of Al, Si, P and S were on average 6 to 7% larger than all-electron PySCF's, by up to 0.6 eV, and some metals' were off by as large a share or more. A small shift whose initial- and final-state parts nearly cancel can be off by a larger one. A member with unlike atoms of an element gives the sort that its note names. Unless the quantity names an element, that atom can be of another element from one member to the next, as the one that binds comes first. Outside metals each face has its own zero, its vacuum level, so a change of binding energy between faces includes that of their potentials, and spectra wouldn't show it as it stands. Members can differ in their site and coverage, and their own records have the known errors."], "members": [{"member": "bare Mo(110)", "note": "1s of C in CH3, bonded to 3 H, and to 3 Mo of the surface; its sort is unchecked against measurements", "r²SCAN": 284.29, "RPBE": 284.34, "PBEsol": 284.39}, {"member": "bare Ru(0001)", "note": "1s of C in CH3, bonded to 3 H, and to 3 Ru of the surface; its own record has a doubt; its sort is unchecked against measurements", "r²SCAN": 284.26, "RPBE": 284.32, "PBEsol": 284.37}, {"member": "bare W(110)", "note": "1s of C in CH3, bonded to 3 H, and to 3 W of the surface; its sort is unchecked against measurements", "r²SCAN": 284.37, "RPBE": 284.4, "PBEsol": 284.46}], "agreement": {"margin": 0.1, "all methods": {"on_each_member's_sign": {"agree": 3, "disagree": 0}, "on_each_pair's_order": {"agree": 0, "disagree": 0, "too_close_to_tell": 3}}, "RPBE against r²SCAN": {"on_each_member's_sign": {"agree": 3, "disagree": 0}, "on_each_pair's_order": {"agree": 0, "disagree": 0, "too_close_to_tell": 3}, "mean_difference": 0.0467, "mean_absolute_difference_as_percent_of_the_mean_size": 0.0, "mean_absolute_difference_in_changes_between_members_as_percent_of_their_mean_size": null}, "PBEsol against r²SCAN": {"on_each_member's_sign": {"agree": 3, "disagree": 0}, "on_each_pair's_order": {"agree": 0, "disagree": 0, "too_close_to_tell": 3}, "mean_difference": 0.1, "mean_absolute_difference_as_percent_of_the_mean_size": 0.0, "mean_absolute_difference_in_changes_between_members_as_percent_of_their_mean_size": null}}}, {"quantity": "shift from free HfCp2Me2's C bonded to 3 H and Hf, in eV", "methods_and_checks": ["Plane-wave PAW DFT in VASP 6.6.1, as the difference of total energies with and without a core hole, corrected on a surface for the hole's periodic images. Each functional takes the same structure, which r²SCAN+rVV10 in our DFT code relaxed, mostly from a learned potential's proposal. Each element's binding energies are tied to one measured line, so the functionals' agreement on their size shows little, and it's their changes between members that test them. The runs have a frozen core, and on our test molecules r²SCAN's 2p shifts of Al, Si, P and S were on average 6 to 7% larger than all-electron PySCF's, by up to 0.6 eV, and some metals' were off by as large a share or more. A small shift whose initial- and final-state parts nearly cancel can be off by a larger one. A member with unlike atoms of an element gives the sort that its note names. Unless the quantity names an element, that atom can be of another element from one member to the next, as the one that binds comes first. Outside metals each face has its own zero, its vacuum level, so a change of binding energy between faces includes that of their potentials, and spectra wouldn't show it as it stands. Members can differ in their site and coverage, and their own records have the known errors."], "members": [{"member": "bare Mo(110)", "note": "1s of C in CH3, bonded to 3 H, and to 3 Mo of the surface; counted from free HfCp2Me2's C bonded to 3 H and Hf; its sort is unchecked against measurements", "r²SCAN": 0.5, "RPBE": 0.37, "PBEsol": 0.57}, {"member": "bare Ru(0001)", "note": "1s of C in CH3, bonded to 3 H, and to 3 Ru of the surface; counted from free HfCp2Me2's C bonded to 3 H and Hf; its own record has a doubt; its sort is unchecked against measurements", "r²SCAN": 0.88, "RPBE": 0.78, "PBEsol": 0.98}, {"member": "bare W(110)", "note": "1s of C in CH3, bonded to 3 H, and to 3 W of the surface; counted from free HfCp2Me2's C bonded to 3 H and Hf; its sort is unchecked against measurements", "r²SCAN": 0.86, "RPBE": 0.68, "PBEsol": 0.81}], "agreement": {"margin": 0.1, "all methods": {"on_each_member's_sign": {"agree": 3, "disagree": 0}, "on_each_pair's_order": {"agree": 2, "disagree": 0, "too_close_to_tell": 1}}, "RPBE against r²SCAN": {"on_each_member's_sign": {"agree": 3, "disagree": 0}, "on_each_pair's_order": {"agree": 2, "disagree": 0, "too_close_to_tell": 1}, "mean_difference": -0.137, "mean_absolute_difference_as_percent_of_the_mean_size": 18.3, "mean_absolute_difference_in_changes_between_members_as_percent_of_their_mean_size": 21.1}, "PBEsol against r²SCAN": {"on_each_member's_sign": {"agree": 3, "disagree": 0}, "on_each_pair's_order": {"agree": 2, "disagree": 0, "too_close_to_tell": 1}, "mean_difference": 0.04, "mean_absolute_difference_as_percent_of_the_mean_size": 9.8, "mean_absolute_difference_in_changes_between_members_as_percent_of_their_mean_size": 39.5}}}, {"quantity": "shift from free HfCp2Me2's C bonded to H, 2 C and Hf, in eV", "methods_and_checks": ["Plane-wave PAW DFT in VASP 6.6.1, as the difference of total energies with and without a core hole, corrected on a surface for the hole's periodic images. Each functional takes the same structure, which r²SCAN+rVV10 in our DFT code relaxed, mostly from a learned potential's proposal. Each element's binding energies are tied to one measured line, so the functionals' agreement on their size shows little, and it's their changes between members that test them. The runs have a frozen core, and on our test molecules r²SCAN's 2p shifts of Al, Si, P and S were on average 6 to 7% larger than all-electron PySCF's, by up to 0.6 eV, and some metals' were off by as large a share or more. A small shift whose initial- and final-state parts nearly cancel can be off by a larger one. A member with unlike atoms of an element gives the sort that its note names. Unless the quantity names an element, that atom can be of another element from one member to the next, as the one that binds comes first. Outside metals each face has its own zero, its vacuum level, so a change of binding energy between faces includes that of their potentials, and spectra wouldn't show it as it stands. Members can differ in their site and coverage, and their own records have the known errors."], "members": [{"member": "bare Mo(110)", "note": "1s of C in C11H13Hf, bonded to 2 C and Hf, and to 2 Mo of the surface; counted from free HfCp2Me2's C bonded to H, 2 C and Hf; its sort is unchecked against measurements", "r²SCAN": -1.39, "RPBE": -1.44, "PBEsol": -1.17}, {"member": "bare Ru(0001)", "note": "1s of C in C11H13Hf, bonded to H, 2 C and Hf, and to Ru of the surface; counted from free HfCp2Me2's C bonded to H, 2 C and Hf; its own record has a doubt; its sort is unchecked against measurements", "r²SCAN": -0.52, "RPBE": -0.63, "PBEsol": -0.41}, {"member": "bare W(110)", "note": "1s of C in C10H10Hf, bonded to H and 2 C, and to 2 W of the surface; counted from free HfCp2Me2's C bonded to H, 2 C and Hf; its sort is unchecked against measurements", "r²SCAN": -0.72, "RPBE": -0.82, "PBEsol": -0.63}], "agreement": {"margin": 0.1, "all methods": {"on_each_member's_sign": {"agree": 3, "disagree": 0}, "on_each_pair's_order": {"agree": 3, "disagree": 0}}, "RPBE against r²SCAN": {"on_each_member's_sign": {"agree": 3, "disagree": 0}, "on_each_pair's_order": {"agree": 3, "disagree": 0}, "mean_difference": -0.0867, "mean_absolute_difference_as_percent_of_the_mean_size": 9.9, "mean_absolute_difference_in_changes_between_members_as_percent_of_their_mean_size": 6.9}, "PBEsol against r²SCAN": {"on_each_member's_sign": {"agree": 3, "disagree": 0}, "on_each_pair's_order": {"agree": 3, "disagree": 0}, "mean_difference": 0.14, "mean_absolute_difference_as_percent_of_the_mean_size": 16.0, "mean_absolute_difference_in_changes_between_members_as_percent_of_their_mean_size": 14.9}}}, {"quantity": "shift from the substrate's own line, of a surface atom that the species has changed, in eV", "methods_and_checks": ["Plane-wave PAW DFT in VASP 6.6.1, as the difference of total energies with and without a core hole, corrected on a surface for the hole's periodic images. Each functional takes the same structure, which r²SCAN+rVV10 in our DFT code relaxed, mostly from a learned potential's proposal. Each element's binding energies are tied to one measured line, so the functionals' agreement on their size shows little, and it's their changes between members that test them. The runs have a frozen core, and on our test molecules r²SCAN's 2p shifts of Al, Si, P and S were on average 6 to 7% larger than all-electron PySCF's, by up to 0.6 eV, and some metals' were off by as large a share or more. A small shift whose initial- and final-state parts nearly cancel can be off by a larger one. A member with unlike atoms of an element gives the sort that its note names. Unless the quantity names an element, that atom can be of another element from one member to the next, as the one that binds comes first. Outside metals each face has its own zero, its vacuum level, so a change of binding energy between faces includes that of their potentials, and spectra wouldn't show it as it stands. Members can differ in their site and coverage, and their own records have the known errors."], "members": [{"member": "bare Mo(110)", "note": "3d5/2 of surface Mo bonded to 10 Mo, and to C of the species; its sort is unchecked against measurements", "r²SCAN": -0.16, "RPBE": -0.17, "PBEsol": -0.17}, {"member": "bare Ru(0001)", "note": "3d5/2 of surface Ru bonded to 9 Ru, and to C and Hf of the species; its own record has a doubt; its sort is unchecked against measurements", "r²SCAN": -0.23, "RPBE": -0.22, "PBEsol": -0.22}, {"member": "bare W(110)", "note": "4f7/2 of surface W bonded to 10 W, and to C of the species; its sort is unchecked against measurements", "r²SCAN": -0.24, "RPBE": -0.23, "PBEsol": -0.22}], "agreement": {"margin": 0.1, "all methods": {"on_each_member's_sign": {"agree": 3, "disagree": 0}, "on_each_pair's_order": {"agree": 0, "disagree": 0, "too_close_to_tell": 3}}, "RPBE against r²SCAN": {"on_each_member's_sign": {"agree": 3, "disagree": 0}, "on_each_pair's_order": {"agree": 0, "disagree": 0, "too_close_to_tell": 3}, "mean_difference": 0.00333, "mean_absolute_difference_as_percent_of_the_mean_size": 4.8, "mean_absolute_difference_in_changes_between_members_as_percent_of_their_mean_size": null}, "PBEsol against r²SCAN": {"on_each_member's_sign": {"agree": 3, "disagree": 0}, "on_each_pair's_order": {"agree": 0, "disagree": 0, "too_close_to_tell": 3}, "mean_difference": 0.00667, "mean_absolute_difference_as_percent_of_the_mean_size": 6.3, "mean_absolute_difference_in_changes_between_members_as_percent_of_their_mean_size": null}}}]}